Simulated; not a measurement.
{"formula": "La6As2P3Se", "space_group": "C2/m", "property": "relaxed structure and formation energy", "method": {"name": "r²SCAN+rVV10", "program": "dft"}, "notes": ["A learned potential took the relaxation's first steps, and DFT finished it. No distortion of lower symmetry was looked for, except any that an order of spins or orbitals brings, so the crystal may be unstable against one.", "The hull is built from a list of measured and predicted phases of these elements, in the same method. Most of those were relaxed by a learned potential and then loosely by DFT, which in a few left the potential's cell as it was.", "The states at the Fermi level are averaged over about 0.1 eV.", "A label such as La1 counts that element's sites, in the structure's order.", "The formation energy is relative to double hcp La, grey As, black P (measured enthalpies usually start from red P or else from white P, which lies higher) and trigonal Se.", "Our list of phases has no other structure of this formula, so none was compared."], "values": {"formation_energy_eV_per_atom": -1.945, "energy_above_hull_meV_per_atom": 4, "cohesive_energy_eV_per_atom": 5.68, "band_gap_eV": 0.0, "states_at_fermi_level_per_eV_per_atom": 0.2, "unenhanced_sommerfeld_coefficient_mJ_per_K2_per_mol_of_atoms": 0.48, "density_g_per_cm3": 5.65, "volume_Å3_per_atom": 28.29, "magnetic_order": "none", "dimensions_of_bonding": 3, "is_polar": false, "nearest_neighbours_Å": {"La–P": 2.99, "La–As": 3.05, "La–Se": 3.11}, "neighbours": {"La1": "3 P (1 at 3.03 and 2 at 3.04 Å) and 3 As at 3.08 Å [LaP₃As₃ octahedron]", "La2": "3 P (1 at 3.01 and 2 at 3.02 Å), 2 As at 3.06 Å and 1 Se at 3.11 Å [LaP₃As₂Se octahedron]", "La3": "3 P (2 at 2.99 and 1 at 3.00 Å), 1 As at 3.05 Å and 2 Se at 3.11 Å [LaP₃AsSe₂ octahedron]", "As": "6 La (1 at 3.05, 2 at 3.06 and 3 at 3.08 Å)", "P1 and P2": "6 La at 2.99 to 3.04 Å", "Se": "6 La at 3.11 Å"}, "lowest_mixture_of_other_formulas": [{"formula": "La6P5Se", "space_group": "C2/m", "share_of_atoms": 0.6, "formation_energy_eV_per_atom": -1.948, "structure_is_from": "Alexandria"}, {"formula": "La6As5Se", "space_group": "C2/m", "share_of_atoms": 0.4, "formation_energy_eV_per_atom": -1.95, "structure_is_from": "Alexandria"}], "energy_above_that_mixture_meV_per_atom": 4}, "structure": {"cell": {"a": 18.787, "b": 4.306, "c": 8.627, "beta": 103.37}, "sites": [["La", "4i", 0.166, 0, 0.086], ["La", "4i", 0.1699, 0, 0.5813], ["La", "4i", 0.4986, 0, 0.7593], ["As", "4i", 0.3346, 0, 0.1689], ["P", "2a", 0, 0, 0], ["P", "4i", 0.3345, 0, 0.6661], ["Se", "2c", 0, 0, 0.5]], "relaxed_in": "r²SCAN+rVV10", "before_relaxation": {"source": "a calculated one from the Alexandria database", "space_group": "C2/m", "cell": {"a": 18.812, "b": 4.312, "c": 8.646, "beta": 103.4}, "sites": [["La", "4i", 0.1657, 0, 0.0864], ["La", "4i", 0.1698, 0, 0.5806], ["La", "4i", 0.4984, 0, 0.7595], ["As", "4i", 0.3344, 0, 0.1688], ["P", "2a", 0, 0, 0], ["P", "4i", 0.3344, 0, 0.6661], ["Se", "2c", 0, 0, 0.5]]}}, "notes_on_the_results": {"notes": ["Through its 3 As and 3 P, La1 shares edges with 12 La, and corners with 6 La (La–P/As–La 178 to 180°). Through its 2 As, 3 P and 1 Se, La2 shares edges with 12 La, and corners with 6 La (La–P/As/Se–La 178 to 180°). Through its 1 As, 3 P and 2 Se, La3 shares edges with 12 La, and corners with 6 La (La–P/As/Se–La 178 to 180°).", "No lower state came from starting with parallel spins."], "on_the_method": {"known_error": "On compounds with a large volume per atom in our tests, it missed measured formation enthalpies by 0.06 eV per atom and volumes by 1.7% on average. Its competing phases and elements may have used any of our builds. Put on one zero, their energies agreed within 0.13 meV per atom in nine of ten, but about one magnetic run in fifty ended in another state."}}, "run_times": {"relaxation_and_ground_state": ["The learned potential PET-MAD, first guess at the structure, which DFT may not use (12 atoms): 10 s on 4 vCPUs (AMD EPYC).", "r²SCAN+rVV10 single point (12 atoms, 36 k-points, spin-polarised): 26 s on 4 vCPUs (AMD EPYC).", "r²SCAN+rVV10 single point, 4 runs (12 atoms): from 9 s (96 k-points, light settings) to 17 s (288 k-points) on 16 vCPUs (AMD EPYC), summing to 50 s.", "r²SCAN+rVV10 relaxation (12 atoms, 135 k-points, 4 steps): 14 s on 16 vCPUs (AMD EPYC).", "r²SCAN+rVV10 single point with band energies (12 atoms, 135 k-points, bands at 196 k-points): 19 s on 16 vCPUs (AMD EPYC).", "Together these used 25 vCPU-minutes."]}}